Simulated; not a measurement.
{"formula": "Ba3Sr3Ca", "space_group": "C2/m", "property": "magnetic ground state among collinear orders", "method": {"name": "r²SCAN", "program": "dft", "known_error": "On metals with no moment on V to Ni or in an f shell in our tests, it told rightly whether a magnet has a net moment or is an antiferromagnet in 4 of 7, gave moments to 7 of 18 that have no magnetic order, and made weak magnets' moments several times too large. Its competing phases and elements may have used any of our builds. Put on one zero, their energies agreed within 0.13 meV per atom in nine of ten, but about one magnetic run in fifty ended in another state."}, "notes": ["The moments are spins alone, and a site's is that within a sphere whose radius is about 0.4 of its atom's shortest bond.", "A label such as Ba1 counts that element's sites, in the structure's order."], "caution": "Some of these results are doubtful; see the notes after them.", "values": {"magnetic_order": "antiferromagnetic", "kind_of_order_is_decided_in_this_method": true, "net_moment_μB_per_formula_unit": 0.0}, "structure": {"cell": {"a": 10.471, "b": 12.347, "c": 13.338, "beta": 91.55}, "sites": [["Ba", "4i", 0.1625, 0, 0.4188], ["Ba", "8j", 0.1928, 0.1827, 0.7542], ["Sr", "4g", 0, 0.3238, 0], ["Sr", "4h", 0, 0.3229, 0.5], ["Sr", "4i", 0.1643, 0, 0.0812], ["Ca", "4i", 0.4776, 0, 0.2527]], "relaxed_in": "r²SCAN", "starting_structure": "a calculated one from the Alexandria database"}, "ground_state": {"method": "r²SCAN", "program": "dft", "energy_above_hull_meV_per_atom": 77}, "notes_on_the_results": {"notes": ["By their coarse meshes of k-points, the list's energies can be several meV off.", "The crystal lies 77 meV per atom above another structure of this formula, one from Alexandria in space group P6_3/m.", "Spins are parallel out to 10.88 Å, and opposed in all of the Ba1–Ba1 pairs at 11.59 Å and in none at 12.35 Å. The spins form (001) layers 2.2 to 11.2 Å apart, two up and two down. DFT often gives a metal weak moments that the real one lacks, so this one's may not be real.", "This is the lowest state found from 13 collinear starts. The list's distances and energies, per magnetic atom, are from rougher runs with fewer k-points, on the structure relaxed from parallel spins. With the two compared states relaxed and with the full k-points, this state lies 6.4 meV per magnetic atom below parallel spins. The list leaves out the state without moments, which lies at +275. The atoms that count as magnetic here are 1/3 of the Ba.", "This order ends lower than in the list, after a relaxation that strains the crystal by up to 2.2% and shifts atoms by up to 0.07 Å."]}}